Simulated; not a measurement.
{"formula": "K3Bi", "space_group": "P6_3cm", "property": "band gap", "method": {"name": "HSE06, without phonons or spin–orbit coupling, but for the values that name the coupling", "program": "dft", "known_error": "In our tests on 56 compounds of Tl, Pb or Bi, HSE06 without spin–orbit coupling missed the measured gap by 0.5 eV on average, and was usually too wide."}, "notes": ["The change that spin–orbit coupling makes to the gap is from HSE06 made self-consistent with it.", "In our tests on 16 gaps under 4 eV, HSE06 with the coupling was 0.2 eV narrower than measured on average, and it can be 1 eV narrower in an ionic crystal.", "The remaining notes are on the crystal's structure and ground state.", "The ground state's two gaps alone don't show whether spin–orbit coupling has inverted the bands."], "caution": "Some of these results are doubtful; see the notes after them.", "values": {"band_gap_eV": 0.53, "gap_type": "direct", "valence_top_at": "Γ", "conduction_bottom_at": "Γ", "least_direct_gap_eV": 0.53, "band_gap_with_spin_orbit_eV": 0.0}, "structure": {"cell": {"a": 10.608, "c": 10.839}, "sites": [["K", "2a", 0, 0, 0], ["K", "4b", "1/3", "2/3", 0.0715], ["K", "6c", 0.3076, 0, 0.2129], ["K", "6c", 0.3562, 0, 0.88], ["Bi", "6c", 0.331, 0, 0.5464]], "relaxed_in": "r²SCAN+rVV10", "starting_structure": "a calculated one from the Materials Project"}, "ground_state": {"method": "r²SCAN+rVV10", "program": "dft", "energy_above_hull_meV_per_atom": 0, "band_gap_eV": 0.43, "band_gap_with_spin_orbit_eV": 0.06, "magnetic_order": "none"}, "notes_on_the_results": {"notes": ["The valence bands are as high at A, to within 0.01 eV.", "With the coupling, any gap is under 0.05 eV."]}, "run_times": {"this_property": ["HSE06 single point with band energies, 2 runs (24 atoms): 43 s (2×2×2 k-mesh, bands at 3 k-points) and 76 s (3×3×3 k-mesh, bands at 5 k-points) on 32 vCPUs (AMD EPYC).", "HSE06+SOC single point with band energies (24 atoms, 3×3×3 k-mesh, bands at 1 k-point): 36 min on 8 vCPUs (Intel Xeon).", "Together these used 5.8 vCPU-hours."]}}